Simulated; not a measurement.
{"formula": "MnAg2Au5", "space_group": "I4/mmm", "property": "magnetic moments under pressure", "method": {"name": "r²SCAN, from cells of slightly less and more volume with the shape and atoms relaxed, at 0 K", "program": "dft", "known_error": "In our tests of r²SCAN on three strongly magnetic metals, the net moment's fall with pressure was within 12% of the measured one in two of them, but three times too small in YFe₂, and in 29 crystals whose d ln m/d ln V was 1 or more, another meta-GGA found no magnetic order in half, and typically differed by a factor of two in the rest."}, "notes": ["The values leave out spin–orbit coupling.", "The remaining notes are on the crystal's structure and ground state.", "A non-collinear magnetic order, of which none was calculated, may be lower.", "r²SCAN can give a metal moments that are too large, or that the real one lacks, and can choose the wrong order."], "caution": "The crystal's structure or ground state is in some doubt; see the notes after the results.", "structure": {"cell": {"a": 4.085, "c": 16.468}, "sites": [["Mn", "2a", 0, 0, 0], ["Ag", "4e", 0, 0, 0.2516], ["Au", "2b", 0, 0, 0.5], ["Au", "8g", 0, 0.5, 0.1227]], "relaxed_in": "r²SCAN", "starting_structure": "a calculated one from the Alexandria database"}, "values": {"log_moment_slope_with_log_volume": 0.24, "hydrostatic_bulk_modulus_GPa": 133}, "ground_state": {"method": "r²SCAN", "program": "dft", "energy_above_hull_meV_per_atom": 10, "magnetic_order": "antiferromagnetic", "kind_of_order_is_decided_in_this_method": false}, "notes_on_the_results": {"notes": ["With 2% less and more volume (steps of 0.02 in ln V), and the shape and atoms relaxed, in the same magnetic order, the pressure changes by +2.80 and −2.50 GPa, which is a bulk modulus of 133 GPa. Each 1% of volume changes a by 0.36% and c by 0.29%.", "The integral of the spin density's size, which is 0.61 μB per atom, changes by −0.49% when squeezed and by +0.47% when stretched, so d ln m/d ln V is 0.24.", "The remaining notes are on the crystal's structure and ground state.", "The magnetic order is undecided, since the lowest states are too close to rank with confidence.", "In its magnetic order, a distortion strains the crystal by up to 0.3%, which is averaged out in the structure that is given."]}, "run_times": {"this_property": ["r²SCAN relaxation in a fixed cell, 9 runs (16 atoms, 405 k-points, spin-polarised): from 46 s (2 steps) to 87 s (3 steps) on 16 vCPUs (AMD EPYC), summing to 11 min."]}}